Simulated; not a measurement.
{"formula": "Sc5Rh4Cu", "space_group": "P4/mmm", "property": "plasma frequency and Fermi velocity", "method": {"name": "r²SCAN", "program": "The DFT code and BoltzTraP2 26.3.1", "known_error": "In our tests on 28 metals, its plasma frequencies missed the measured ones by 13% in the median and were mostly too high, most of all in the magnets Fe and FeSn, at 1.7 and 2.6 times the measured."}, "notes": ["BoltzTraP2 interpolated the bands from 5220 irreducible k-points. The sums over the Fermi surface are at 300 K, without spin–orbit coupling. The plasma frequency is Drude's, unscreened. All electrons are taken to have one mean free path λ, which isn't calculated. Correlations that make electrons heavier are left out."], "structure": {"cell": {"a": 3.186, "c": 16.396}, "sites": [["Sc", "1a", 0, 0, 0], ["Sc", "2g", 0, 0, 0.1987], ["Sc", "2g", 0, 0, 0.398], ["Rh", "2h", 0.5, 0.5, 0.0992], ["Rh", "2h", 0.5, 0.5, 0.2985], ["Cu", "1d", 0.5, 0.5, 0.5]], "relaxed_in": "r²SCAN", "starting_structure": "a calculated one from the Open Quantum Materials Database"}, "values": {"plasma_frequency_eV": 4.42, "rms_fermi_velocity_1e5_m_per_s": 5.85, "resistivity_times_mean_free_path_1e-16_ohm_m2": 15.6, "lowest_plasma_frequency_eV": 4.26, "highest_plasma_frequency_eV": 4.71, "resistivity_times_mean_free_path_along_best_axis_1e-16_ohm_m2": 14.4, "resistivity_times_mean_free_path_along_worst_axis_1e-16_ohm_m2": 16.3}, "ground_state": {"method": "r²SCAN", "program": "dft", "energy_above_hull_meV_per_atom": 4, "magnetic_order": "none"}, "notes_on_the_results": {"notes": ["The plasma frequency is 4.26 eV in the ab plane and 4.71 along c, with a root mean square of 4.42. On their own k-mesh, these sums have 0.36 states per eV and atom at the Fermi level.", "The resistivity times λ is 16.3 × 10⁻¹⁶ Ω m² in the ab plane and 14.4 along c, with a harmonic mean of 15.6."]}, "run_times": {"this_property": ["r²SCAN single point with band energies (10 atoms, 288 k-points, bands at 57 k-points): 12 s on 4 vCPUs (AMD EPYC).", "r²SCAN single point with band energies, 15 runs (10 atoms, 288 k-points): from 11 s (bands at 144 k-points) to 28 s (bands at 1,044 k-points) on 16 vCPUs (AMD EPYC), summing to 5.3 min.", "BoltzTraP2, band interpolation and Boltzmann transport, 5 runs (10 atoms, 12 bands): from 6 s (57 irreducible k-points) to 30 s (1,995 irreducible k-points) on 4 vCPUs (AMD EPYC), summing to 65 s.", "BoltzTraP2, band interpolation and Boltzmann transport (10 atoms, 12 bands, 5,220 irreducible k-points): 2.2 min on 32 vCPUs (Intel Xeon).", "Together these used 2.7 vCPU-hours."]}}